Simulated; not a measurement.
{"formula": "MoTeS", "space_group": "R3m", "property": "piezoelectric response", "method": {"name": "r²SCAN+rVV10, from the Berry phases and stresses of strained cells, the Born charges and the vibrations at Γ, at 0 K, with the response to a field in r²SCAN", "program": "dft", "known_error": "In our tests of r²SCAN on three crystals like wurtzite, d₃₃ was 2 to 20% from the measured one, and a soft crystal's coefficients, or those whose electrons' and atoms' parts largely cancel, can be much further off."}, "notes": ["The coefficients are the independent ones of one domain, in Voigt's notation, with x along a and y in the plane of a and b. e is for a held strain, and d for a free crystal. Both change sign in the inverted crystal.", "The values leave out spin–orbit coupling.", "The remaining notes are on the crystal's structure and ground state.", "Without spin–orbit coupling, a narrow gap in r²SCAN+rVV10 of a compound of Sb, Te, Hg or Tl can be too wide as well as too narrow."], "caution": "Some of these results are doubtful; see the notes after them.", "values": {"largest_longitudinal_e_C_per_m2": 0.63, "largest_longitudinal_d_pC_per_N": 11.4, "largest_shear_d_pC_per_N": 12.0, "size_of_hydrostatic_d_pC_per_N": 10.5, "largest_longitudinal_g_mV_m_per_N": 149, "largest_thickness_coupling_k2_percent": 8.1, "largest_shear_thickness_coupling_k2_percent": 5.2, "largest_clamped_film_e31f_C_per_m2": 0.79, "largest_harvesting_figure_GPa": 3.6, "e_C_per_m2": {"e15": -0.08, "e22": -0.61, "e31": -0.09, "e33": -0.55}, "d_pC_per_N": {"d15": -6.6, "d22": -4.8, "d31": 0.4, "d33": -11.4}, "elastic_constants_GPa": {"C11": 177, "C12": 42.8, "C13": 15.8, "C33": 49.8, "C44": 19.6, "C14": 4.8}}, "structure": {"cell": {"a": 3.355, "c": 19.643}, "sites": [["Mo", "3a", 0, 0, 0], ["Te", "3a", 0, 0, 0.4298], ["S", "3a", 0, 0, 0.2588]], "relaxed_in": "r²SCAN+rVV10", "starting_structure": "a calculated one from the Open Quantum Materials Database"}, "ground_state": {"method": "r²SCAN+rVV10", "program": "dft", "energy_above_hull_meV_per_atom": 56, "magnetic_order": "none"}, "notes_on_the_results": {"notes": ["The longitudinal e is largest in size along (x, y, z) = (0.00, 0.99, 0.15), at −0.63 C/m². Of that, −0.20 comes from the electrons with the atoms held, and −0.43 from the atoms' shifts, to which the vibration at 164 cm⁻¹ (49% Te, 27% Mo and 24% S, by kinetic energy) gives −0.36.", "A plate's most nearly longitudinal thickness vibration has a coupling k² of up to 8.1%, with the plate's normal along c. Along it, the static permittivity with the cell held is 7.9, and the stiffness against stretching is 50 GPa. A shear thickness vibration's k² is up to 5.2%, with the normal along (x, y, z) = (0.00, −0.49, 0.87). Its motion is along (x, y, z) = (0.00, 0.51, 0.86), with an e of 0.42 C/m² in size and a stiffness at zero field of 33.2 GPa. The static permittivity along that normal is 10.7.", "In a film that its substrate holds in the plane, the transverse coefficient e₃₁,f, which is the charge on its faces for a stretch in the plane, is up to 0.79 C/m² in size, with the film's normal along (x, y, z) = (0.00, −1.00, 0.03). With that normal, e₃₁,f is −0.79 C/m² for a stretch along (x, y, z) = (1.00, 0.00, 0.00), against −0.07 for one across that. Of the −0.79, −0.33 comes from the electrons with the atoms held, and −0.46 from the atoms' shifts, to which the vibration at 164 cm⁻¹ (49% Te, 27% Mo and 24% S, by kinetic energy) gives −0.38. The harvesting figure e₃₁,f²/ε is up to 3.6 GPa, with the normal along (x, y, z) = (0.00, −1.00, 0.07), where the film's relative permittivity is 19.8.", "In size, the largest longitudinal d is 11.4 pC/N, along c. The largest voltage coefficient g of a plate with electrodes on its faces, which is d over the free crystal's permittivity, both along its normal, is 149 mV m/N, along c. The largest shear coefficient of any cut is 12.0 pC/N in size, with the field along (x, y, z) = (0.00, −0.78, 0.63), and the shear in a plane that contains the field. The hydrostatic coefficient, which is the polarisation that an equal pressure on all sides gives, is 10.5 pC/N in size. For a field along the polar axis, in whichever sense gives the larger result, the least of the three principal strain coefficients is −0.4 pC/N. That is no further from zero than its error of 0.8 pC/N, so its sign isn't settled."]}, "run_times": {"this_property": ["r²SCAN+rVV10 finite-difference Γ-point phonons with their ground state (3 atoms, 256 k-points): 42 s on 4 vCPUs (Intel Xeon).", "r²SCAN DFPT permittivity and Born charges with their ground state (3 atoms, 256 k-points, further k-points of its own for the field's response): 37 s on 4 vCPUs (Intel Xeon).", "r²SCAN+rVV10 single point with Berry-phase polarisation, 5 runs (3 atoms, 10×10×10 k-mesh): 8 to 27 s each on 4 vCPUs (Intel Xeon), summing to 89 s.", "Together these used 11 vCPU-minutes."]}}